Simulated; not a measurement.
{"series": "On amorphous SiO₂ with 4.1 F per nm², a reagent hands one Br to one Si atom, and leaves with one of the surface's halogen atoms", "what_changes": "the reagent", "about": "These values are gathered from the members' own records, and the series may have further members that aren't given here. A pair of members is compared in the methods that have both. The methods disagree on it if two put it in opposite orders, each by more than any stated margin, and it's otherwise too close to tell if one is within that margin. Signs are counted likewise. A percentage is null where the mean size is within the margin. Agreement between methods doesn't show that they're right.", "quantities": [{"quantity": "the barrier from the lowest earlier minimum on the surface to the saddle, in eV", "methods_and_checks": ["A model of a step in thermal atomic layer etching. Materials and reagents are varied systematically, so this pair needn't be a known or workable etch. A star marks what is bound to the surface. Each gas is the one written molecule, though some would condense or form dimers, as those of Al and Ga do strongly. Plane-wave PAW DFT on slabs in the DFT code, with no zero-point terms. A learned potential proposed the structures, r²SCAN+rVV10 converged them, and any other method is a single point on those. This sort missed our check against the temperatures at which chlorosilanes begin to exchange Cl for F on fluoride powders, which tests only an order. Over 14 cases, the path's highest point over the free reagent in r²SCAN+rVV10 put 16 of 22 like pairs (73%) in the measured order, where the mark was 75% and chance gives 50%. No other reagent or sort of surface was tested. Si(CH₃)₄, which doesn't react, lay above SiCl₄ on 5 of the 5 fluorides that have both values, where the mark was 5 of 6. No single step's measured barrier was found. RPBE has no dispersion term, so can put a state that dispersion binds, as it does a large adsorbed molecule, far too high. The methods' agreement is therefore also counted without it. A value “on a cluster” is a hybrid's on the slab, corrected to the named method on a cluster that is cut from it, and so isn't independent of that hybrid's. A search with twice the effort and another seed led DFT to a highest saddle or a product over 0.1 eV lower in 8 of 28 repeated cases (by up to 1.19 eV), and to another sort of outcome in 3. On bare oxides alone, it found a lower one in 4 of 7. "], "members": [{"member": "BBr₃", "note": "F* + BBr₃ → Br* + BFBr₂. B goes to a terminal F of the same Si atom. It's on the prepared surface, which can rebuild to a lower form. Its own record lists a doubt.", "r²SCAN+rVV10": 1.58, "CCSD(T) on a cluster": 1.76, "HSE06-D3(BJ)": 1.64, "rev-vdW-DF2": 1.53, "RPBE": 1.43, "ωB97M-V": 1.59}, {"member": "HBr", "note": "F* + HBr → Br* + HF. H goes to a terminal F of the same Si atom. It's on the prepared surface, which can rebuild to a lower form. Its own record lists a doubt.", "r²SCAN+rVV10": 1.9, "CCSD(T) on a cluster": 2.22, "HSE06-D3(BJ)": 1.94, "rev-vdW-DF2": 1.8, "RPBE": 1.64, "ωB97M-V": 2.05}], "agreement": {"margin": 0.03, "all methods but CCSD(T) on a cluster and RPBE": {"on_each_member's_sign": {"agree": 2, "disagree": 0}, "on_each_pair's_order": {"agree": 1, "disagree": 0}}, "all methods": {"on_each_member's_sign": {"agree": 2, "disagree": 0}, "on_each_pair's_order": {"agree": 1, "disagree": 0}}, "HSE06-D3(BJ) against r²SCAN+rVV10": {"on_each_member's_sign": {"agree": 2, "disagree": 0}, "on_each_pair's_order": {"agree": 1, "disagree": 0}, "mean_difference": 0.05, "mean_absolute_difference_as_percent_of_the_mean_size": 2.9, "mean_absolute_difference_in_changes_between_members_as_percent_of_their_mean_size": 6.2}, "rev-vdW-DF2 against r²SCAN+rVV10": {"on_each_member's_sign": {"agree": 2, "disagree": 0}, "on_each_pair's_order": {"agree": 1, "disagree": 0}, "mean_difference": -0.075, "mean_absolute_difference_as_percent_of_the_mean_size": 4.3, "mean_absolute_difference_in_changes_between_members_as_percent_of_their_mean_size": 15.6}, "ωB97M-V against r²SCAN+rVV10": {"on_each_member's_sign": {"agree": 2, "disagree": 0}, "on_each_pair's_order": {"agree": 1, "disagree": 0}, "mean_difference": 0.08, "mean_absolute_difference_as_percent_of_the_mean_size": 4.6, "mean_absolute_difference_in_changes_between_members_as_percent_of_their_mean_size": 43.7}, "CCSD(T) on a cluster against r²SCAN+rVV10": {"on_each_member's_sign": {"agree": 2, "disagree": 0}, "on_each_pair's_order": {"agree": 1, "disagree": 0}, "mean_difference": 0.25, "mean_absolute_difference_as_percent_of_the_mean_size": 14.4, "mean_absolute_difference_in_changes_between_members_as_percent_of_their_mean_size": 43.8}, "RPBE against r²SCAN+rVV10": {"on_each_member's_sign": {"agree": 2, "disagree": 0}, "on_each_pair's_order": {"agree": 1, "disagree": 0}, "mean_difference": -0.205, "mean_absolute_difference_as_percent_of_the_mean_size": 11.8, "mean_absolute_difference_in_changes_between_members_as_percent_of_their_mean_size": 34.4}}}, {"quantity": "the largest rise on the whole way from the reactants to the products, any desorption included, in eV", "methods_and_checks": ["A model of a step in thermal atomic layer etching. Materials and reagents are varied systematically, so this pair needn't be a known or workable etch. A star marks what is bound to the surface. Each gas is the one written molecule, though some would condense or form dimers, as those of Al and Ga do strongly. Plane-wave PAW DFT on slabs in the DFT code, with no zero-point terms. A learned potential proposed the structures, r²SCAN+rVV10 converged them, and any other method is a single point on those. This sort missed our check against the temperatures at which chlorosilanes begin to exchange Cl for F on fluoride powders, which tests only an order. Over 14 cases, the path's highest point over the free reagent in r²SCAN+rVV10 put 16 of 22 like pairs (73%) in the measured order, where the mark was 75% and chance gives 50%. No other reagent or sort of surface was tested. Si(CH₃)₄, which doesn't react, lay above SiCl₄ on 5 of the 5 fluorides that have both values, where the mark was 5 of 6. No single step's measured barrier was found. RPBE has no dispersion term, so can put a state that dispersion binds, as it does a large adsorbed molecule, far too high. The methods' agreement is therefore also counted without it. A value “on a cluster” is a hybrid's on the slab, corrected to the named method on a cluster that is cut from it, and so isn't independent of that hybrid's. A search with twice the effort and another seed led DFT to a highest saddle or a product over 0.1 eV lower in 8 of 28 repeated cases (by up to 1.19 eV), and to another sort of outcome in 3. On bare oxides alone, it found a lower one in 4 of 7. "], "members": [{"member": "BBr₃", "note": "F* + BBr₃ → Br* + BFBr₂. B goes to a terminal F of the same Si atom. It's on the prepared surface, which can rebuild to a lower form. Its own record lists a doubt.", "r²SCAN+rVV10": 1.58, "CCSD(T) on a cluster": 1.76, "HSE06-D3(BJ)": 1.64, "rev-vdW-DF2": 1.53, "RPBE": 1.83, "ωB97M-V": 1.59}, {"member": "HBr", "note": "F* + HBr → Br* + HF. H goes to a terminal F of the same Si atom. It's on the prepared surface, which can rebuild to a lower form. Its own record lists a doubt.", "r²SCAN+rVV10": 1.9, "CCSD(T) on a cluster": 2.22, "HSE06-D3(BJ)": 1.94, "rev-vdW-DF2": 1.8, "RPBE": 1.88, "ωB97M-V": 2.05}], "agreement": {"margin": 0.03, "all methods but CCSD(T) on a cluster and RPBE": {"on_each_member's_sign": {"agree": 2, "disagree": 0}, "on_each_pair's_order": {"agree": 1, "disagree": 0}}, "all methods": {"on_each_member's_sign": {"agree": 2, "disagree": 0}, "on_each_pair's_order": {"agree": 1, "disagree": 0}}, "HSE06-D3(BJ) against r²SCAN+rVV10": {"on_each_member's_sign": {"agree": 2, "disagree": 0}, "on_each_pair's_order": {"agree": 1, "disagree": 0}, "mean_difference": 0.05, "mean_absolute_difference_as_percent_of_the_mean_size": 2.9, "mean_absolute_difference_in_changes_between_members_as_percent_of_their_mean_size": 6.2}, "rev-vdW-DF2 against r²SCAN+rVV10": {"on_each_member's_sign": {"agree": 2, "disagree": 0}, "on_each_pair's_order": {"agree": 1, "disagree": 0}, "mean_difference": -0.075, "mean_absolute_difference_as_percent_of_the_mean_size": 4.3, "mean_absolute_difference_in_changes_between_members_as_percent_of_their_mean_size": 15.6}, "ωB97M-V against r²SCAN+rVV10": {"on_each_member's_sign": {"agree": 2, "disagree": 0}, "on_each_pair's_order": {"agree": 1, "disagree": 0}, "mean_difference": 0.08, "mean_absolute_difference_as_percent_of_the_mean_size": 4.6, "mean_absolute_difference_in_changes_between_members_as_percent_of_their_mean_size": 43.7}, "CCSD(T) on a cluster against r²SCAN+rVV10": {"on_each_member's_sign": {"agree": 2, "disagree": 0}, "on_each_pair's_order": {"agree": 1, "disagree": 0}, "mean_difference": 0.25, "mean_absolute_difference_as_percent_of_the_mean_size": 14.4, "mean_absolute_difference_in_changes_between_members_as_percent_of_their_mean_size": 43.8}, "RPBE against r²SCAN+rVV10": {"on_each_member's_sign": {"agree": 2, "disagree": 0}, "on_each_pair's_order": {"agree": 1, "disagree": 0}, "mean_difference": 0.115, "mean_absolute_difference_as_percent_of_the_mean_size": 7.8, "mean_absolute_difference_in_changes_between_members_as_percent_of_their_mean_size": 84.4}}}, {"quantity": "the saddle's energy from the gas, in eV", "methods_and_checks": ["A model of a step in thermal atomic layer etching. Materials and reagents are varied systematically, so this pair needn't be a known or workable etch. A star marks what is bound to the surface. Each gas is the one written molecule, though some would condense or form dimers, as those of Al and Ga do strongly. Plane-wave PAW DFT on slabs in the DFT code, with no zero-point terms. A learned potential proposed the structures, r²SCAN+rVV10 converged them, and any other method is a single point on those. This sort missed our check against the temperatures at which chlorosilanes begin to exchange Cl for F on fluoride powders, which tests only an order. Over 14 cases, the path's highest point over the free reagent in r²SCAN+rVV10 put 16 of 22 like pairs (73%) in the measured order, where the mark was 75% and chance gives 50%. No other reagent or sort of surface was tested. Si(CH₃)₄, which doesn't react, lay above SiCl₄ on 5 of the 5 fluorides that have both values, where the mark was 5 of 6. No single step's measured barrier was found. RPBE has no dispersion term, so can put a state that dispersion binds, as it does a large adsorbed molecule, far too high. The methods' agreement is therefore also counted without it. A value “on a cluster” is a hybrid's on the slab, corrected to the named method on a cluster that is cut from it, and so isn't independent of that hybrid's. A search with twice the effort and another seed led DFT to a highest saddle or a product over 0.1 eV lower in 8 of 28 repeated cases (by up to 1.19 eV), and to another sort of outcome in 3. On bare oxides alone, it found a lower one in 4 of 7. "], "members": [{"member": "BBr₃", "note": "F* + BBr₃ → Br* + BFBr₂. B goes to a terminal F of the same Si atom. It's on the prepared surface, which can rebuild to a lower form. Its own record lists a doubt.", "r²SCAN+rVV10": 1.07, "CCSD(T) on a cluster": 1.22, "HSE06-D3(BJ)": 1.0, "rev-vdW-DF2": 1.1, "RPBE": 1.83, "ωB97M-V": 1.03}, {"member": "HBr", "note": "F* + HBr → Br* + HF. H goes to a terminal F of the same Si atom. It's on the prepared surface, which can rebuild to a lower form. Its own record lists a doubt.", "r²SCAN+rVV10": 1.56, "CCSD(T) on a cluster": 1.88, "HSE06-D3(BJ)": 1.57, "rev-vdW-DF2": 1.53, "RPBE": 1.88, "ωB97M-V": 1.7}], "agreement": {"margin": 0.03, "all methods but CCSD(T) on a cluster and RPBE": {"on_each_member's_sign": {"agree": 2, "disagree": 0}, "on_each_pair's_order": {"agree": 1, "disagree": 0}}, "all methods": {"on_each_member's_sign": {"agree": 2, "disagree": 0}, "on_each_pair's_order": {"agree": 1, "disagree": 0}}, "HSE06-D3(BJ) against r²SCAN+rVV10": {"on_each_member's_sign": {"agree": 2, "disagree": 0}, "on_each_pair's_order": {"agree": 1, "disagree": 0}, "mean_difference": -0.03, "mean_absolute_difference_as_percent_of_the_mean_size": 3.0, "mean_absolute_difference_in_changes_between_members_as_percent_of_their_mean_size": 16.3}, "rev-vdW-DF2 against r²SCAN+rVV10": {"on_each_member's_sign": {"agree": 2, "disagree": 0}, "on_each_pair's_order": {"agree": 1, "disagree": 0}, "mean_difference": 0.0, "mean_absolute_difference_as_percent_of_the_mean_size": 2.3, "mean_absolute_difference_in_changes_between_members_as_percent_of_their_mean_size": 12.2}, "ωB97M-V against r²SCAN+rVV10": {"on_each_member's_sign": {"agree": 2, "disagree": 0}, "on_each_pair's_order": {"agree": 1, "disagree": 0}, "mean_difference": 0.05, "mean_absolute_difference_as_percent_of_the_mean_size": 6.8, "mean_absolute_difference_in_changes_between_members_as_percent_of_their_mean_size": 36.7}, "CCSD(T) on a cluster against r²SCAN+rVV10": {"on_each_member's_sign": {"agree": 2, "disagree": 0}, "on_each_pair's_order": {"agree": 1, "disagree": 0}, "mean_difference": 0.235, "mean_absolute_difference_as_percent_of_the_mean_size": 17.9, "mean_absolute_difference_in_changes_between_members_as_percent_of_their_mean_size": 34.7}, "RPBE against r²SCAN+rVV10": {"on_each_member's_sign": {"agree": 2, "disagree": 0}, "on_each_pair's_order": {"agree": 1, "disagree": 0}, "mean_difference": 0.54, "mean_absolute_difference_as_percent_of_the_mean_size": 41.1, "mean_absolute_difference_in_changes_between_members_as_percent_of_their_mean_size": 89.8}}}, {"quantity": "the adsorption energy, in eV", "methods_and_checks": ["A model of a step in thermal atomic layer etching. Materials and reagents are varied systematically, so this pair needn't be a known or workable etch. A star marks what is bound to the surface. Each gas is the one written molecule, though some would condense or form dimers, as those of Al and Ga do strongly. Plane-wave PAW DFT on slabs in the DFT code, with no zero-point terms. A learned potential proposed the structures, r²SCAN+rVV10 converged them, and any other method is a single point on those. This sort missed our check against the temperatures at which chlorosilanes begin to exchange Cl for F on fluoride powders, which tests only an order. Over 14 cases, the path's highest point over the free reagent in r²SCAN+rVV10 put 16 of 22 like pairs (73%) in the measured order, where the mark was 75% and chance gives 50%. No other reagent or sort of surface was tested. Si(CH₃)₄, which doesn't react, lay above SiCl₄ on 5 of the 5 fluorides that have both values, where the mark was 5 of 6. No single step's measured barrier was found. RPBE has no dispersion term, so can put a state that dispersion binds, as it does a large adsorbed molecule, far too high. The methods' agreement is therefore also counted without it. A value “on a cluster” is a hybrid's on the slab, corrected to the named method on a cluster that is cut from it, and so isn't independent of that hybrid's. A search with twice the effort and another seed led DFT to a highest saddle or a product over 0.1 eV lower in 8 of 28 repeated cases (by up to 1.19 eV), and to another sort of outcome in 3. On bare oxides alone, it found a lower one in 4 of 7. "], "members": [{"member": "BBr₃", "note": "F* + BBr₃ → Br* + BFBr₂. It's on the prepared surface, which can rebuild to a lower form. Its own record lists a doubt.", "r²SCAN+rVV10": -0.51, "CCSD(T) on a cluster": -0.54, "HSE06-D3(BJ)": -0.65, "rev-vdW-DF2": -0.42, "RPBE": 0.4, "ωB97M-V": -0.56}, {"member": "HBr", "note": "F* + HBr → Br* + HF. It's on the prepared surface, which can rebuild to a lower form. Its own record lists a doubt.", "r²SCAN+rVV10": -0.34, "CCSD(T) on a cluster": -0.34, "HSE06-D3(BJ)": -0.38, "rev-vdW-DF2": -0.27, "RPBE": 0.24, "ωB97M-V": -0.35}], "agreement": {"margin": 0.03, "all methods but CCSD(T) on a cluster and RPBE": {"on_each_member's_sign": {"agree": 2, "disagree": 0}, "on_each_pair's_order": {"agree": 1, "disagree": 0}}, "all methods": {"on_each_member's_sign": {"agree": 0, "disagree": 2}, "on_each_pair's_order": {"agree": 0, "disagree": 1}}, "HSE06-D3(BJ) against r²SCAN+rVV10": {"on_each_member's_sign": {"agree": 2, "disagree": 0}, "on_each_pair's_order": {"agree": 1, "disagree": 0}, "mean_difference": -0.09, "mean_absolute_difference_as_percent_of_the_mean_size": 21.2, "mean_absolute_difference_in_changes_between_members_as_percent_of_their_mean_size": 58.8}, "rev-vdW-DF2 against r²SCAN+rVV10": {"on_each_member's_sign": {"agree": 2, "disagree": 0}, "on_each_pair's_order": {"agree": 1, "disagree": 0}, "mean_difference": 0.08, "mean_absolute_difference_as_percent_of_the_mean_size": 18.8, "mean_absolute_difference_in_changes_between_members_as_percent_of_their_mean_size": 11.8}, "ωB97M-V against r²SCAN+rVV10": {"on_each_member's_sign": {"agree": 2, "disagree": 0}, "on_each_pair's_order": {"agree": 1, "disagree": 0}, "mean_difference": -0.03, "mean_absolute_difference_as_percent_of_the_mean_size": 7.1, "mean_absolute_difference_in_changes_between_members_as_percent_of_their_mean_size": 23.5}, "CCSD(T) on a cluster against r²SCAN+rVV10": {"on_each_member's_sign": {"agree": 2, "disagree": 0}, "on_each_pair's_order": {"agree": 1, "disagree": 0}, "mean_difference": -0.015, "mean_absolute_difference_as_percent_of_the_mean_size": 3.5, "mean_absolute_difference_in_changes_between_members_as_percent_of_their_mean_size": 17.6}, "RPBE against r²SCAN+rVV10": {"on_each_member's_sign": {"agree": 0, "disagree": 2}, "on_each_pair's_order": {"agree": 0, "disagree": 1}, "mean_difference": 0.745, "mean_absolute_difference_as_percent_of_the_mean_size": 175.3, "mean_absolute_difference_in_changes_between_members_as_percent_of_their_mean_size": 194.1}}}, {"quantity": "the reaction energy, in eV", "methods_and_checks": ["A model of a step in thermal atomic layer etching. Materials and reagents are varied systematically, so this pair needn't be a known or workable etch. A star marks what is bound to the surface. Each gas is the one written molecule, though some would condense or form dimers, as those of Al and Ga do strongly. Plane-wave PAW DFT on slabs in the DFT code, with no zero-point terms. A learned potential proposed the structures, r²SCAN+rVV10 converged them, and any other method is a single point on those. This sort missed our check against the temperatures at which chlorosilanes begin to exchange Cl for F on fluoride powders, which tests only an order. Over 14 cases, the path's highest point over the free reagent in r²SCAN+rVV10 put 16 of 22 like pairs (73%) in the measured order, where the mark was 75% and chance gives 50%. No other reagent or sort of surface was tested. Si(CH₃)₄, which doesn't react, lay above SiCl₄ on 5 of the 5 fluorides that have both values, where the mark was 5 of 6. No single step's measured barrier was found. RPBE has no dispersion term, so can put a state that dispersion binds, as it does a large adsorbed molecule, far too high. The methods' agreement is therefore also counted without it. A value “on a cluster” is a hybrid's on the slab, corrected to the named method on a cluster that is cut from it, and so isn't independent of that hybrid's. A search with twice the effort and another seed led DFT to a highest saddle or a product over 0.1 eV lower in 8 of 28 repeated cases (by up to 1.19 eV), and to another sort of outcome in 3. On bare oxides alone, it found a lower one in 4 of 7. "], "members": [{"member": "BBr₃", "note": "F* + BBr₃ → Br* + BFBr₂. It's on the prepared surface, which can rebuild to a lower form. Its own record lists a doubt.", "r²SCAN+rVV10": -0.03, "CCSD(T) on a cluster": 0.03, "HSE06-D3(BJ)": -0.09, "rev-vdW-DF2": -0.04, "RPBE": -0.02, "ωB97M-V": -0.09}, {"member": "HBr", "note": "F* + HBr → Br* + HF. It's on the prepared surface, which can rebuild to a lower form. Its own record lists a doubt.", "r²SCAN+rVV10": 0.66, "CCSD(T) on a cluster": 0.67, "HSE06-D3(BJ)": 0.52, "rev-vdW-DF2": 0.6, "RPBE": 0.59, "ωB97M-V": 0.62}], "agreement": {"margin": 0.03, "all methods but CCSD(T) on a cluster and RPBE": {"on_each_member's_sign": {"agree": 1, "disagree": 0, "too_close_to_tell": 1}, "on_each_pair's_order": {"agree": 1, "disagree": 0}}, "all methods": {"on_each_member's_sign": {"agree": 1, "disagree": 0, "too_close_to_tell": 1}, "on_each_pair's_order": {"agree": 1, "disagree": 0}}, "HSE06-D3(BJ) against r²SCAN+rVV10": {"on_each_member's_sign": {"agree": 1, "disagree": 0, "too_close_to_tell": 1}, "on_each_pair's_order": {"agree": 1, "disagree": 0}, "mean_difference": -0.1, "mean_absolute_difference_as_percent_of_the_mean_size": 29.0, "mean_absolute_difference_in_changes_between_members_as_percent_of_their_mean_size": 11.6}, "rev-vdW-DF2 against r²SCAN+rVV10": {"on_each_member's_sign": {"agree": 1, "disagree": 0, "too_close_to_tell": 1}, "on_each_pair's_order": {"agree": 1, "disagree": 0}, "mean_difference": -0.035, "mean_absolute_difference_as_percent_of_the_mean_size": 10.1, "mean_absolute_difference_in_changes_between_members_as_percent_of_their_mean_size": 7.2}, "ωB97M-V against r²SCAN+rVV10": {"on_each_member's_sign": {"agree": 1, "disagree": 0, "too_close_to_tell": 1}, "on_each_pair's_order": {"agree": 1, "disagree": 0}, "mean_difference": -0.05, "mean_absolute_difference_as_percent_of_the_mean_size": 14.5, "mean_absolute_difference_in_changes_between_members_as_percent_of_their_mean_size": 2.9}, "CCSD(T) on a cluster against r²SCAN+rVV10": {"on_each_member's_sign": {"agree": 1, "disagree": 0, "too_close_to_tell": 1}, "on_each_pair's_order": {"agree": 1, "disagree": 0}, "mean_difference": 0.035, "mean_absolute_difference_as_percent_of_the_mean_size": 10.1, "mean_absolute_difference_in_changes_between_members_as_percent_of_their_mean_size": 7.2}, "RPBE against r²SCAN+rVV10": {"on_each_member's_sign": {"agree": 1, "disagree": 0, "too_close_to_tell": 1}, "on_each_pair's_order": {"agree": 1, "disagree": 0}, "mean_difference": -0.03, "mean_absolute_difference_as_percent_of_the_mean_size": 11.6, "mean_absolute_difference_in_changes_between_members_as_percent_of_their_mean_size": 11.6}}}]}